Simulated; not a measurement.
{"formula": "LaVO4", "space_group": "P2_1/c", "property": "point defect", "of": {"defect": "Mg on La's site"}, "method": {"name": "DD-RSH-CAM supercell at one k-point, with the atoms held where r²SCAN left them after a search in PBEsol, and corrected for its size", "program": "VASP 6.6.1, with our DFT code for the band gap and the permittivities, and pydefect 0.10.1 for the correction", "known_error": "Four deep acceptors' levels were 0.4 to 1.2 eV deeper than measured."}, "notes": ["Charges from +3 to −1 were calculated, in a supercell of 72 atoms whose images lie 9.9 Å apart. There, at one mean-value k-point, away from Γ, VASP relaxed 18 defect structures with PBEsol, and then, with r²SCAN, the best at each charge that the defect held. A relaxation stops, often at its first step in the second functional, once it is predicted to gain under 4 meV more in the first or 8 meV in the second, and that gain is counted. One that runs out of steps may have up to 50 meV left. The size correction (after Kumagai and Oba) uses a static permittivity of 13.4 to 18.7 by axis.", "This Mg has no valence electron left to give once the defect's charge is −1, so at +1 and +3 the further holes are on the host's atoms. Only the nearest neighbours are listed, so longer bonds may be left out.", "The remaining notes are on the crystal's structure and ground state.", "A real form can lie above another if it is made at high pressure or temperature. DFT can also misrank two forms, as r²SCAN puts rutile above anatase, and hcp Co above bcc.", "In our tests on thirteen oxides of pentavalent V, the gap in r²SCAN was from 13% narrower than the measured one to 30% wider, and more often wider."], "caution": "Some of these results are doubtful; see the notes after them.", "values": {"host_band_gap_eV": 6.69, "stable_charges": [3, 2, 1, -1], "transition_levels": [{"charges": "+3/+2", "above_valence_band_eV": 1.41, "below_conduction_band_eV": 5.27}, {"charges": "+2/+1", "above_valence_band_eV": 2.16, "below_conduction_band_eV": 4.52}, {"charges": "+1/-1", "above_valence_band_eV": 2.43, "below_conduction_band_eV": 4.26}]}, "structure": {"cell": {"a": 6.724, "b": 7.29, "c": 8.4, "beta": 125.73}, "sites": [["La", "4e", 0.1756, 0.1564, 0.2781], ["V", "4e", 0.3138, 0.6649, 0.1988], ["O", "4e", 0.1116, 0.6562, 0.6141], ["O", "4e", 0.1814, 0.0016, 0.7541], ["O", "4e", 0.3424, 0.6054, 0.0181], ["O", "4e", 0.391, 0.2202, 0.1183]], "relaxed_in": "r²SCAN", "starting_structure": "a measured one from the Crystallography Open Database"}, "ground_state": {"method": "r²SCAN", "program": "our DFT code", "energy_above_hull_meV_per_atom": 10, "magnetic_order": "none"}, "notes_on_the_results": {"notes": ["VASP then ran DD-RSH-CAM on five of the defect's structures and on the perfect cell, with the atoms held. Those are the states that were stable in r²SCAN or might become so, and the hybrid hasn't tested any other charge. The valence-band top is the perfect cell's highest level, moved by r²SCAN's step from its k-point to the true top, and the gap of 6.7 eV is DD-RSH-CAM's by our DFT code. DD-RSH-CAM's share of exact exchange falls from 100% at short range to 24% at long range, which is the inverse of the crystal's electronic permittivity, and is half way between at 0.3 Å. Where a band edge is made of d levels whose shell isn't full, DD-RSH-CAM's gap can be far too wide: by 1 to 3 eV in the monoxides from MnO to NiO (Liu et al., 2020, J. Phys.: Condens. Matter 32, 015502). In our tests it is 0.7 eV too wide in TiO₂, whose shell is empty, and in LiCoO₂, whose cobalt has no moment, it is 6.5 eV where HSE06 gives 4.2.", "As the Fermi level rises through the gap, the defect's charge goes from +3 to +2, then +1, then −1. (+3/+2) lies 1.41 eV above the valence-band top and 5.27 eV below the conduction-band bottom. (+2/+1) lies 2.16 eV above the valence-band top and 4.52 eV below the conduction-band bottom. (+1/−1) lies 2.43 eV above the valence-band top and 4.26 eV below the conduction-band bottom. It takes more than one electron at once (negative U), and there the charge 0 lies 0.51 eV higher.", "Counting from the valence-band top, the study from r²SCAN's energies, in HSE06's gap of 5.2 eV, has (+3/+2) at 0.42 eV; (+2/+1) at 1.08 eV; (+1/−1) at 1.46 eV. That puts (+3/+2) 4.73 eV, (+2/+1) 4.07 eV and (+1/−1) 3.69 eV below HSE06's conduction-band bottom.", "At a charge of −1, it has 5 O at 1.99 to 2.21 Å, where La had 9 O at 2.50 to 2.91 Å (of which 4 O are now 2.99 to 3.43 Å away), and lies 0.7 Å off the site. At a charge of +1, it has 6 O at 2.01 to 2.54 Å, where La had 9 O at 2.50 to 2.91 Å (of which 3 O are now 3.04 to 3.48 Å away), and lies 0.6 Å off the site, and 2 O atoms have moved 1.5 to 1.7 Å off their sites, and two O have formed a bond of 1.46 Å. At a charge of +2, with one unpaired electron and 63% of the atoms' spin on one O, it has 6 O at 1.97 to 2.55 Å, where La had 9 O at 2.50 to 2.91 Å (of which 3 O are now 3.06 to 3.45 Å away), and lies 0.7 Å off the site, and 2 O atoms have moved 1.9 to 2.0 Å off their sites, and two O have formed a bond of 1.37 Å. At a charge of +3, it has 6 O at 1.95 to 2.40 Å, where La had 9 O at 2.50 to 2.91 Å (of which 3 O are now 3.09 to 3.58 Å away), and lies 0.9 Å off the site, and 2 O atoms have moved 2.1 to 2.3 Å off their sites, and two O have formed a bond of 1.41 Å.", "At a charge of +2, DD-RSH-CAM leaves a force of 3.0 eV/Å, net of any in the perfect cell, on an atom, so that state might gain up to some tenths of an eV by relaxing.", "In the study in r²SCAN, the last hole at a charge of +3 is bound hardly more deeply, if at all, than one that traps itself in the perfect crystal, which gains 0.49 eV with its self-interaction avoided. So it may belong or pass to the host, and that charge may not be stable.", "The remaining notes are on the crystal's structure and ground state.", "The crystal lies 10 meV per atom above another structure of this formula, one from the Materials Project in space group I4_1/amd."]}, "run_times": {"this_property": ["Our DFT code, r²SCAN DFPT permittivity and Born charges with their ground state (24 atoms, 36 k-points, further k-points of its own for the field's response): 12 s on 16 vCPUs (AMD EPYC).", "Our DFT code, RPA@r²SCAN dielectric matrix at one q-point with its ground state (24 atoms, 2 k-points, 1,394 empty bands, 150 eV screening cutoff): 39 s on 16 vCPUs (AMD EPYC).", "Our DFT code, DD-RSH-CAM single point (24 atoms, 20 k-points): 60 s on 16 vCPUs (AMD EPYC).", "Our DFT code, DD-RSH-CAM's screened stand-in single point with band energies (24 atoms, 20 k-points, bands at 3 k-points): 3.0 min on 16 vCPUs (AMD EPYC).", "Our DFT code, r²SCAN single point (24 atoms, 36 k-points): 26 s on 4 vCPUs (Intel Xeon).", "Our DFT code, HSE06 single point with band energies (24 atoms, 20 k-points, bands at 3 k-points): 2.5 min on 16 vCPUs (AMD EPYC).", "Our DFT code, r²SCAN single point with band energies (24 atoms, 60 k-points, bands at 4 k-points): 11 s on 16 vCPUs (AMD EPYC).", "Our DFT code, r²SCAN DFPT Γ-point phonons, permittivity and Born charges with their ground state (24 atoms, 36 k-points, further k-points of its own for the field's response): 1.7 min on 16 vCPUs (AMD EPYC).", "pydefect, finite-size charge corrections, 24 runs: 2 to 4 s each on 4 vCPUs, summing to 65 s.", "Its runs, timed or not, include those on the perfect crystal, and the semilocal search for the defect's structures."]}}